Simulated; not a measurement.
{"title": "H₂O breaking the Si–O back bond of (*O)₂Si(CH₃)₂, on amorphous SiO₂ with 4.1 Si–CH₃ per nm², at site 2", "sort": "cleavage of a back bond", "process": "chemical etching, by neutral molecules or atoms in a vacuum, with no ions, light or solvent", "equation": "(*O)₂Si(CH₃)₂ + H₂O(g) → (*O)Si(CH₃)₂(OH) + *OH", "notation": "A star marks an atom that is bound to the rest of the solid, a dot a dangling bond, and (g) one molecule or atom in the gas.", "surface": "amorphous SiO₂ with 4.1 Si–CH₃ per nm². The values are those of this slab's site 2 alone, and a glass's other sites can differ widely, even with the same formula.", "molecules": ["H₂O, water"], "series": [{"series": "A molecule breaks one of a surface atom's bonds (the proton's relay: none; the surface: amorphous SiO₂ with 4.1 Si–CH₃ per nm²; the site: 2; the bond: to *O (a back bond); the atom's end groups: (CH₃)₂; the atom's bonds to the solid: 2)", "what_changes": "the etchant", "here": "H₂O"}], "method": {"slab": "The slab was cut from a glass that the learned potential PET-MAD-S 1.6 quenched from the melt, and that r²SCAN+rVV10 relaxed to zero stress. Its lower part is held, and the cut bonds there are capped with H or OH. That potential chose which silanols to condense, and annealed the top, and r²SCAN+rVV10 then chose among several forms. CH₃ took the place of every silanol's OH, and one Si bears two. For this record DFT relaxed all but the 34 held atoms of the slab's 113 (Si₂₉C₆H₂₄O₅₄), in a periodic cell of 12.05 by 12.04 Å at 91° (1.45 nm²) that is 27.5 Å high. The cell's sides and the held atoms' places were set beforehand, with our DFT code, another plane-wave PAW code.", "dft": "Plane-wave PAW DFT in VASP 6.6.1, with a cutoff of 500 eV, the Γ point alone, Gaussian smearing of 0.01 eV and a dipole correction. Each gas is one molecule in a box, at the same cutoff. The PAW datasets are VASP's C_GW_new, H_GW, O_GW_new and Si, whose projectors are applied in real space on slabs. Structures were converged on r²SCAN+rVV10's own forces, to 0.03 eV/Å unless a doubt says otherwise, by our optimiser, in which a learned potential only chooses the next point. Each energy is then a single point from a fresh start, with its total moment held at a whole number. Where a closed shell on a slab had orbitals that polarise easily, or a narrow gap, a start with opposed moments was tried too, and a triplet if that won, if the gap was narrow or, in r²SCAN+rVV10, if one atom had filled and empty levels close together. A molecule with a small gap was tried at other total moments. Other methods began from r²SCAN+rVV10's moments, and on a slab kept an open shell's total. The lowest state is given, and that search can miss a lower one. The values in HSE06-D3(BJ), rev-vdW-DF2 and RPBE are such single points on r²SCAN+rVV10's structures, and not those methods' own minima or saddles. RPBE has no dispersion term, so can put a state that dispersion binds, as it does a large adsorbed molecule, far too high. Short launches in RPBE start each run, seed its spins, and print the charges of r²SCAN+rVV10's orbitals, which they then hold still. Their energies and forces, of which VASP can warn, aren't used. HSE06's exact exchange is on VASP's coarser grid (PRECFOCK = Fast), which by an estimate puts about 1% of such cases off by 0.02 to 0.05 eV, or over 10% of a small value.", "search": "Paths were searched with the potential PET-MAD (PET-MAD-S 1.6, learned from r²SCAN without spin), with D3(BJ) added. From 2 choices of reacting atoms it relaxed 111 poses with the bonds half made, tried to climb from 16 of them to saddles, and drove the bonds from 10 other starts, and found 26 paths, repeats included. 6 of the lowest paths were then tried in DFT. The record gives one that runs downhill from the gas if there is one, and otherwise the lowest, preferring those without side reactions. Each saddle has a negative curvature in DFT, and was followed down on both sides. A lower path, or another reaction altogether, may exist. Any barrier between the gas and the path's start wasn't searched for in DFT. Beside those counts, a second search from 35 new starts, with another learned potential, offered DFT two further paths. The lowest product was also sought by a second search, from new starts.", "clusters": "A value “on a cluster” is the slab's in HSE06-D3(BJ), plus the named method's less HSE06-D3(BJ)'s on C2H12O3Si2, which is cut from each structure around the reacting atoms, with H on its 4 cut bonds. A gas is its own cluster. Those runs are PySCF's, all-electron and scalar-relativistic (X2C), with density fitting and no counterpoise correction. The functionals are in x2c-TZVPPall with added diffuse functions, and the VV10 and rVV10 terms are evaluated on densities that were converged without them. CCSD(T) is on restricted Hartree–Fock orbitals in x2c-TZVPPall, with a frozen core, and without the empty natural orbitals that MP2 and HSE06 hardly fill. MP2 adds those orbitals and the step to x2c-QZVPPall with diffuse functions, without extrapolating. Whatever the cluster leaves out, such as most of a molecule's binding by dispersion, stays the hybrid's. As a test of the cut, the change from r²SCAN+rVV10 to HSE06-D3(BJ) in the barrier differs by 0.02 eV between cluster and slab, or 1% of that value. In six steps of deposition, ωB97M-V's values on a cluster lay a mean 0.07 eV (6%) from its values on the whole slab in our DFT code, mostly binding more, and 0.19 eV (25%) for one adsorption.", "zero_point_terms": "They are harmonic, from the vibrations of 15 atoms at and around the reacting bonds, with all the others held. DFT's are from central differences of 0.03 Å, which soften the turning of an X–H, so that a free H₂'s or HF's reads up to about 200i cm⁻¹. "}, "known_errors": ["Where 17 saddles from the same search were set against experiments, mostly for small molecules on silicon and metals, r²SCAN+rVV10's energy from the gas was off by 0.38 eV on average (70% of their mean size), and too low in 16. Against seven measured activation energies of eliminations from silanes, halodisilanes and germanes in the gas, r²SCAN+rVV10 with zero-point terms was off by 0.18 eV on average (8%), and missed our mark on the changes between like reactions (0.28 eV off, or about 100% of their mean size). On those molecules ωB97M-V (7%) and CCSD(T) (5%) met our marks. The highest step of one atom's removal didn't predict the measured activation energies of eight whole etches of Si and SiO₂, and missed our mark. Three of those, all by halogens or their atoms, had a stage for which no path to a stable product was found, and the other five were off by 0.8 eV on average (about 80%). These checks, and any counts of repeated searches, are from calculations in our DFT code, another code. The quickest 26 of 28 steps that were searched afresh in both codes had the same sort of outcome, though in one a search found only a part of the path. Their r²SCAN+rVV10 barriers and other energies differed by a mean 0.018 eV (under 2%), and by at most 0.05 eV but for two reaction energies (0.13 and 0.28 eV), whose searches probably found different products. The other 2 weren't compared.", "In a random 44 steps with a whole barrier, a harder search from another seed moved that by a mean 0.04 eV (3%), and lowered no highest saddle by over 0.05 eV, but in two it found only a barrier 0.3 or 0.5 eV (5 or 48%) higher. Of eight with a partial or stray path, it lowered one by 1.05 eV (75% of those barriers' mean). Of 11 with no barrier, it gave a saddle in one. ", "Energies are electronic ones, extrapolated to no smearing, with no zero-point, thermal or entropy terms and no spin–orbit coupling. They hold for this slab and coverage, and the slab's size wasn't varied for this case."], "doubts": ["This is one patch of 1.5 nm² of one glass, whose sites differ from each other and from other patches'. It has strained small rings, and hollows about 5 Å deep. Its CH₃ are crowded, so taking one off can also release strain.", "Some of these results are doubtful; see the notes after them."], "reacting_bonds": {"mechanism_searched": "The reacting Si atom gains OH, and the O atom from which it parts gains H.", "site_and_mechanism": "directly", "bonds_to_form": ["Si72–O114", "O60–H115"], "bonds_to_break": ["O114–H115", "Si72–O60"]}, "outcome": "One saddle was found on the path.", "values": [{"quantity": "barrier", "definition": "The energy of the saddle less that of the adsorbed complex. The path itself starts 0.81 eV above the latter, and no barrier between those two was calculated.", "eV": {"r²SCAN+rVV10": 1.5, "CCSD(T) on a cluster": 1.69, "HSE06-D3(BJ)": 1.61, "rev-vdW-DF2": 1.43, "RPBE": 1.48, "ωB97M-V on a cluster": 1.6}, "agreement": "The slab's 3 methods with dispersion span 0.18 eV, or 12% of r²SCAN+rVV10's value.", "zero_point_term_to_add_eV": {"r²SCAN+rVV10": -0.05}}, {"quantity": "saddle's energy from the gas", "definition": "The energy of the saddle less that of the reactants apart. It's negative where the saddle lies below the gas's level.", "eV": {"r²SCAN+rVV10": 1.07, "CCSD(T) on a cluster": 1.3, "HSE06-D3(BJ)": 1.2, "rev-vdW-DF2": 1.03, "RPBE": 1.47, "ωB97M-V on a cluster": 1.2}, "agreement": "The slab's 3 methods with dispersion agree on the sign, and span 0.17 eV, or 16% of r²SCAN+rVV10's value. RPBE, without dispersion, has the same sign as r²SCAN+rVV10.", "zero_point_term_to_add_eV": {"r²SCAN+rVV10": 0.01}}, {"quantity": "reverse barrier", "definition": "The energy of the saddle less that of the path's end.", "eV": {"r²SCAN+rVV10": 1.47, "CCSD(T) on a cluster": 1.58, "HSE06-D3(BJ)": 1.5, "rev-vdW-DF2": 1.41, "RPBE": 1.85, "ωB97M-V on a cluster": 1.52}, "agreement": "The slab's 3 methods with dispersion span 0.09 eV, or 6% of r²SCAN+rVV10's value.", "zero_point_term_to_add_eV": {"r²SCAN+rVV10": 0.0}}, {"quantity": "adsorption energy", "definition": "The energy of the adsorbed complex less that of the reactants apart. It's negative where the gas binds, before it reacts. Only places near the reacting sites were searched.", "eV": {"r²SCAN+rVV10": -0.43, "CCSD(T) on a cluster": -0.38, "HSE06-D3(BJ)": -0.41, "rev-vdW-DF2": -0.4, "RPBE": -0.01, "ωB97M-V on a cluster": -0.4}, "agreement": "The slab's 3 methods with dispersion agree on the sign, and span 0.03 eV, or 7% of r²SCAN+rVV10's value.", "zero_point_term_to_add_eV": {"r²SCAN+rVV10": 0.07}}, {"quantity": "reaction energy", "definition": "The energy of the path's end less that of the reactants apart. It's negative where the step releases energy. The product is the minimum in which this path ends, and may not be the lowest.", "eV": {"r²SCAN+rVV10": -0.4, "CCSD(T) on a cluster": -0.27, "HSE06-D3(BJ)": -0.3, "rev-vdW-DF2": -0.38, "RPBE": -0.38, "ωB97M-V on a cluster": -0.32}, "agreement": "The slab's 3 methods with dispersion agree on the sign, and span 0.10 eV, or 25% of r²SCAN+rVV10's value. RPBE, without dispersion, has the same sign as r²SCAN+rVV10.", "zero_point_term_to_add_eV": {"r²SCAN+rVV10": 0.01}}, {"quantity": "reaction energy to the lowest product found", "definition": "The same equation's energy, to the lowest product of a separate search over sites and conformers, which a learned potential proposed and DFT relaxed. No path to that product was calculated. This case's series take this value. Its route or site: directly. In it O60 is bonded to H115 and Si46; Si72 is bonded to O114, O70, C110 and C98; O114 is bonded to H116 and Si72; H115 is bonded to O60.", "eV": {"r²SCAN+rVV10": -0.83, "HSE06-D3(BJ)": -0.81, "rev-vdW-DF2": -0.86, "RPBE": -1.18}, "agreement": "The slab's 3 methods with dispersion agree on the sign, and span 0.05 eV, or 6% of r²SCAN+rVV10's value. RPBE, without dispersion, has the same sign as r²SCAN+rVV10."}], "rate_constants": {"about": "log₁₀ of rates in s⁻¹ over one saddle at one site, by harmonic transition-state theory. Each takes its method's energies, and r²SCAN+rVV10's quantum vibrations of the atoms that the zero-point terms cover, with those under 50 cm⁻¹ raised to that. The spread is that of the methods with dispersion. It isn't the whole error, since tunnelling, other paths, anharmonic motion and the other atoms' entropy are left out. None is given where a barrier is too low for the theory, or from a molecule that the method binds by under 3kT. They haven't been checked against measurements, and aren't rates of growth or etching.", "tables": [{"of": "From the gas over the saddle. It's for a free site and an ideal gas at 1 Torr, and holds while adsorbed molecules mostly desorb again. None is given where they would mostly fill the site.", "rates": [{"celsius": 25, "log10_per_second": {"r²SCAN+rVV10": -15.8, "CCSD(T) on a cluster": -19.7, "HSE06-D3(BJ)": -17.9, "rev-vdW-DF2": -15.1, "RPBE": -22.5, "ωB97M-V on a cluster": -18.0}, "spread_in_decades": 4.6}, {"celsius": 250, "log10_per_second": {"r²SCAN+rVV10": -8.1, "CCSD(T) on a cluster": -10.3, "HSE06-D3(BJ)": -9.3, "rev-vdW-DF2": -7.7, "RPBE": -11.9, "ωB97M-V on a cluster": -9.3}, "spread_in_decades": 2.6}, {"celsius": 600, "log10_per_second": {"r²SCAN+rVV10": -3.8, "CCSD(T) on a cluster": -5.2, "HSE06-D3(BJ)": -4.6, "rev-vdW-DF2": -3.6, "RPBE": -6.1, "ωB97M-V on a cluster": -4.6}, "spread_in_decades": 1.6}]}, {"of": "From the adsorbed complex over the saddle. The molecule can desorb instead, so this doesn't rank gases by how readily they react.", "rates": [{"celsius": 25, "log10_per_second": {"r²SCAN+rVV10": -12.7, "CCSD(T) on a cluster": -15.8, "HSE06-D3(BJ)": -14.4, "rev-vdW-DF2": -11.5, "RPBE": null, "ωB97M-V on a cluster": -14.3}, "spread_in_decades": 4.3}, {"celsius": 250, "log10_per_second": {"r²SCAN+rVV10": -2.3, "CCSD(T) on a cluster": -4.1, "HSE06-D3(BJ)": -3.3, "rev-vdW-DF2": -1.7, "RPBE": null, "ωB97M-V on a cluster": -3.3}, "spread_in_decades": 2.4}, {"celsius": 600, "log10_per_second": {"r²SCAN+rVV10": 3.2, "CCSD(T) on a cluster": 2.1, "HSE06-D3(BJ)": 2.6, "rev-vdW-DF2": 3.5, "RPBE": null, "ωB97M-V on a cluster": 2.6}, "spread_in_decades": 1.4}]}, {"of": "Backwards from the path's end over the saddle.", "rates": [{"celsius": 25, "log10_per_second": {"r²SCAN+rVV10": -13.4, "CCSD(T) on a cluster": -15.2, "HSE06-D3(BJ)": -13.8, "rev-vdW-DF2": -12.4, "RPBE": -19.7, "ωB97M-V on a cluster": -14.2}, "spread_in_decades": 2.8}, {"celsius": 250, "log10_per_second": {"r²SCAN+rVV10": -2.9, "CCSD(T) on a cluster": -4.0, "HSE06-D3(BJ)": -3.2, "rev-vdW-DF2": -2.4, "RPBE": -6.6, "ωB97M-V on a cluster": -3.4}, "spread_in_decades": 1.6}, {"celsius": 600, "log10_per_second": {"r²SCAN+rVV10": 2.6, "CCSD(T) on a cluster": 2.0, "HSE06-D3(BJ)": 2.4, "rev-vdW-DF2": 2.9, "RPBE": 0.4, "ωB97M-V on a cluster": 2.3}, "spread_in_decades": 0.9}]}]}, "states": {"about": "All of these are r²SCAN+rVV10's, unless a key names another method. An atom's number is its place in the cell, and a bonded neighbour is any atom within about 1.3 times the sum of the covalent radii, which at a saddle can be a mere contact. Energies count from the surface before the step, with any arriving gas far away. An imaginary wavenumber is from DFT's curvature along a direction that the optimiser's model gave, so its size is roughly a lower limit. Stiff vibrations are the harmonic ones above 1300 cm⁻¹, of the atoms around the reacting bonds alone. A slab's gap and edges are those of the whole thin slab at its k-points, surface states and underside included, so they aren't the material's own. Where a molecule has no bound empty level, its LUMO is a state of its box. The dipole is the whole cell's, and is positive where its positive end is on top. Bader's charges are from VASP's smooth valence density, in basins that critic2 found, and in tests lay up to 0.23 e from those of our DFT code (about 6% of Si's, and 10% of H's). ", "in_order": [{"state": "the surface before the step", "is": "a minimum", "lengths_Å": {"Si72–O60": 1.64}, "bonded_neighbours_Å": {"O60": "Si46 1.60, Si72 1.64", "Si72": "O60 1.64, O70 1.65, C98 1.84, C110 1.85"}, "bader_charges_e": {"O60": -1.62, "Si72": 3.02}, "gap_eV": {"r²SCAN+rVV10": 6.14, "HSE06-D3(BJ)": 6.96}, "band_edges_from_the_vacuum_eV": {"r²SCAN+rVV10": {"highest_filled": -7.25, "lowest_empty": -1.11}, "HSE06-D3(BJ)": {"highest_filled": -7.94, "lowest_empty": -0.98}}, "dipole_e_Å": 0.11, "angles_deg": {"Si72–O60–Si46": 142}}, {"state": "the arriving gas", "is": "a molecule of H₂O", "lengths_Å": {"O114–H115": 0.96}, "stiff_vibrations_per_cm": [1629, 3778, 3882], "bonded_neighbours_Å": {"O114": "H115 0.96, H116 0.96", "H115": "O114 0.96"}, "bader_charges_e": {"O114": -1.25, "H115": 0.62}, "homo_lumo_gap_eV": {"r²SCAN+rVV10": 7.19, "HSE06-D3(BJ)": 7.95}}, {"state": "the adsorbed complex", "is": "a minimum off the path, the lowest that was found with the gas whole, which may lie at another site", "energy_eV": -0.43, "lengths_Å": {"O114–H115": 0.97, "H115–O63": 2.09, "H116–O38": 2.13}, "bonded_neighbours_Å": {"O38": "Si34 1.64, Si45 1.65", "O63": "Si48 1.63, Si74 1.67", "O114": "H115 0.97, H116 0.97", "H115": "O114 0.97", "H116": "O114 0.97"}, "bader_charges_e": {"O38": -1.62, "O63": -1.62, "O114": -1.28, "H115": 0.63, "H116": 0.64, "sum over the atoms from the gas": -0.01}, "gap_eV": {"r²SCAN+rVV10": 5.62, "HSE06-D3(BJ)": 6.78}, "dipole_e_Å": -0.02}, {"state": "the path's start", "is": "a minimum", "energy_eV": 0.37, "lengths_Å": {"Si72–O114": 3.09, "O60–H115": 2.05, "O114–H115": 0.97, "Si72–O60": 1.67}}, {"state": "the saddle", "is": "a saddle", "energy_eV": 1.07, "lengths_Å": {"Si72–O114": 1.84, "O60–H115": 1.47, "O114–H115": 1.05, "Si72–O60": 2.06}, "angles_deg": {"H115–O114–Si72": 91, "O60–Si72–O114": 70, "O114–H115–O60": 126, "Si72–O60–H115": 72}, "imaginary_wavenumber_per_cm": 342, "bonded_neighbours_Å": {"O60": "Si46 1.59, Si72 2.06", "Si72": "O70 1.65, O114 1.84, O60 2.06, C110 1.86, C98 1.90", "O114": "H116 0.97, H115 1.05, Si72 1.84", "H115": "O114 1.05"}, "bader_charges_e": {"O60": -1.56, "Si72": 3.01, "O114": -1.43, "H115": 0.71, "sum over the atoms from the gas": -0.04}, "gap_eV": {"r²SCAN+rVV10": 5.42, "HSE06-D3(BJ)": 6.21}, "dipole_e_Å": 0.16}, {"state": "the path's end", "is": "a minimum", "energy_eV": -0.4, "lengths_Å": {"Si72–O114": 1.66, "O60–H115": 0.97, "O114–H115": 2.68, "Si72–O60": 3.23}, "bonded_neighbours_Å": {"O60": "H115 0.97, Si46 1.61", "Si72": "O70 1.64, O114 1.66, C110 1.85, C98 1.86", "O114": "H116 0.96, Si72 1.66", "H115": "O60 0.97"}, "bader_charges_e": {"O60": -1.49, "Si72": 3.02, "O114": -1.47, "H115": 0.7, "sum over the atoms from the gas": -0.12}, "gap_eV": {"r²SCAN+rVV10": 5.9, "HSE06-D3(BJ)": 6.76}, "dipole_e_Å": 0.08}]}, "structures": {"about": "Positions in Å of the reacting groups and the atoms that hold them, with the vacuum along +z. The minima and saddles are r²SCAN+rVV10's. The slab is periodic in its plane, so two bonded atoms may be printed a cell apart.", "the path's start": "Si46 7.68 7.10 11.96; O60 7.97 6.05 13.16; O70 9.64 7.18 14.88; Si72 8.19 6.40 14.78; C98 8.25 4.93 15.87; C110 6.68 7.27 15.40; O114 10.11 4.28 13.62; H115 9.26 4.46 13.21; H116 10.70 4.92 13.20", "the saddle": "Si46 7.71 7.03 12.01; O60 8.00 5.96 13.15; O70 9.67 7.02 14.87; Si72 8.36 6.07 15.18; C98 8.70 5.67 17.01; C110 6.59 6.60 15.37; O114 8.86 4.42 14.54; H115 8.68 4.73 13.55; H116 9.78 4.15 14.70", "the path's end": "Si46 7.67 7.06 11.96; O60 7.93 5.88 13.02; O70 9.99 6.48 15.41; Si72 8.92 5.41 16.06; C98 9.42 5.10 17.83; C110 7.21 6.10 15.96; O114 9.07 4.02 15.16; H115 8.55 5.16 12.80; H116 9.93 3.79 14.78"}, "notes_on_the_results": {"doubts": ["The path's start lies 0.81 eV above the adsorbed complex. No path up to it was converged, so a higher saddle may lie there."]}, "run_times": ["search for the lowest product with the learned potential PET-MAD and D3(BJ) (116 atoms): 923 s on 16 vCPUs (AMD EPYC).", "search for the step's paths with the learned potential PET-MAD and D3(BJ) (116 atoms): 2,132 s on 16 vCPUs (AMD EPYC).", "starts for a second search with the learned potential PET-MAD and D3(BJ) (116 atoms): 463 s on 8 vCPUs (AMD EPYC).", "searches for saddles and their ends with a learned potential, and not DFT (116 atoms): 53 s on one shared H100.", "single points on a second search's paths with the learned potential PET-MAD and D3(BJ) (116 atoms): 123 s on 4 vCPUs (AMD EPYC).", "first guesses at the step's saddles with the learned potential PET-MAD and D3(BJ) (116 atoms): 617 s on 16 vCPUs (AMD EPYC).", "relaxations with a learned potential, and not DFT (116 atoms): 65 s on one shared H100.", "checks of the proposed structures with the learned potential PET-MAD and D3(BJ) (116 atoms): 34 s on 8 vCPUs (Intel Xeon).", "single points of a molecule or a capped cluster in HSE06-D3(BJ), ωB97M-V, r²SCAN+rVV10, in a triple-zeta basis, in PySCF, 5 runs (3 to 19 atoms): 12 to 175 s each on 8 vCPUs (AMD EPYC, Intel Xeon).", "CCSD(T) of a molecule or a capped cluster in a triple-zeta basis, with MP2 in a quadruple-zeta one, in PySCF, 2 runs (3 to 16 atoms): 6 to 161 s each on 8 vCPUs (AMD EPYC).", "CCSD(T) of a molecule or a capped cluster in a triple-zeta basis, with MP2 in a quadruple-zeta one, in PySCF, 3 runs (19 atoms): 226 to 286 s each on 16 vCPUs (AMD EPYC)."]}